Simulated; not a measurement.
{"formula": "LaYC4", "space_group": "C2/m", "property": "relaxed structure and formation energy", "method": {"name": "r²SCAN", "program": "dft", "known_error": "On alloys and other crystals with few anions or none in our tests, it missed measured formation enthalpies by 0.05 eV per atom and volumes by 1.5% on average. Its competing phases and elements may have used any of our builds. Put on one zero, their energies agreed within 0.13 meV per atom in nine of ten, but about one magnetic run in fifty ended in another state."}, "notes": ["A learned potential took the relaxation's first steps, and DFT finished it. No distortion of lower symmetry was looked for, except any that an order of spins or orbitals brings, so the crystal may be unstable against one.", "The hull is built from a list of measured and predicted phases of these elements, in the same method. Most of those were relaxed by a learned potential and then loosely by DFT, which in a few left the potential's cell as it was.", "In our tests the cohesive energies of 22 transition metals missed by 0.4 eV per atom on average, and a compound carries its elements' errors in proportion.", "The states at the Fermi level are averaged over about 0.1 eV.", "A label such as C1 counts that element's sites, in the structure's order.", "Our list of phases has no other structure of this formula, so none was compared."], "values": {"formation_energy_eV_per_atom": -0.333, "energy_above_hull_meV_per_atom": 38, "cohesive_energy_eV_per_atom": 6.75, "band_gap_eV": 0.0, "states_at_fermi_level_per_eV_per_atom": 0.29, "unenhanced_sommerfeld_coefficient_mJ_per_K2_per_mol_of_atoms": 0.69, "density_g_per_cm3": 4.94, "volume_Å3_per_atom": 15.46, "magnetic_order": "none", "dimensions_of_bonding": 3, "is_polar": false, "nearest_neighbours_Å": {"C–C": 1.29, "Y–C": 2.46, "La–C": 2.63}, "neighbours": {"La": "10 C (2 at 2.63, 4 at 2.84 and 4 at 2.85 Å), 2 La at 3.79 Å and 2 Y at 3.84 Å", "Y": "10 C (2 at 2.46, 4 at 2.67 and 4 at 2.75 Å), 2 Y at 3.79 Å and 2 La at 3.84 Å", "C1": "1 C at 1.29 Å, 3 La (1 at 2.63 and 2 at 2.85 Å) and 2 Y at 2.67 Å", "C2": "1 C at 1.29 Å, 3 Y (1 at 2.46 and 2 at 2.75 Å) and 2 La at 2.84 Å"}, "lowest_mixture_of_other_formulas": [{"formula": "Y4C7", "space_group": "P2_1/c", "share_of_atoms": 0.458, "formation_energy_eV_per_atom": -0.451, "structure_is_from": "the Materials Project"}, {"formula": "LaC2", "space_group": "C2/c", "share_of_atoms": 0.438, "formation_energy_eV_per_atom": -0.324, "structure_is_from": "Alexandria"}, {"formula": "LaC4", "space_group": "C2/m", "share_of_atoms": 0.104, "formation_energy_eV_per_atom": -0.221, "structure_is_from": "our own calculations"}], "energy_above_that_mixture_meV_per_atom": 38}, "structure": {"cell": {"a": 7.534, "b": 3.793, "c": 7.35, "beta": 117.95}, "sites": [["La", "2a", 0, 0, 0], ["Y", "2d", 0, 0.5, 0.5], ["C", "4i", 0.1914, 0, 0.7788], ["C", "4i", 0.2962, 0, 0.6816]], "relaxed_in": "r²SCAN", "before_relaxation": {"source": "a calculated one from the Alexandria database", "space_group": "C2/m", "cell": {"a": 7.573, "b": 3.794, "c": 7.328, "beta": 117.92}, "sites": [["La", "2a", 0, 0, 0], ["Y", "2d", 0, 0.5, 0.5], ["C", "4i", 0.1911, 0, 0.7795], ["C", "4i", 0.2974, 0, 0.6825]]}}, "notes_on_the_results": {"notes": ["Through its 10 C, La shares faces with 2 La and 2 Y, and edges with 4 La and 8 Y. Through its 10 C, Y shares faces with 2 La and 2 Y, and edges with 8 La and 4 Y.", "The formation energy is relative to double hcp La, hcp Y (ferromagnetic in r²SCAN, unlike the real metal; the moments lower that metal by about 40 meV per Y atom) and graphite.", "The LaC₂ in the mixture lies 2 meV per atom below a measured form, which is in space group I4/mmm (COD 4124622).", "No lower state came from starting with parallel spins."]}, "run_times": {"relaxation_and_ground_state": ["The learned potential PET-MAD, first guess at the structure, which DFT may not use (6 atoms): 13 s on 4 vCPUs (AMD EPYC).", "r²SCAN single point, 5 runs (6 atoms): from 6 s (375 k-points, light settings) to 18 s (980 k-points) on 4 vCPUs (AMD EPYC), summing to 51 s.", "r²SCAN relaxation, 2 runs (6 atoms): 8 s (400 k-points, 5 steps) and 11 s (980 k-points, 6 steps) on 16 vCPUs (AMD EPYC).", "r²SCAN single point with band energies (6 atoms, 540 k-points, bands at 614 k-points): 7 s on 16 vCPUs (AMD EPYC).", "Together these used 11 vCPU-minutes."]}}